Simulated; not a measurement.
{"formula": "KIO4", "space_group": "I4_1/a", "property": "Raman spectrum", "method": {"name": "harmonic modes at Γ, from force constants, Born charges and Raman tensors by perturbation theory in r²SCAN, with Placzek's formula for a powder's areas at 532 nm and 300 K, off resonance", "program": "The DFT code, with our own scripts for the modes, their symmetries and their areas", "known_error": "In our tests on 40 insulators, half of 110 measured Raman lines were met within 1.4%, and nine in ten within 7%; the line of largest area was the one that is measured strongest in 8 of 10 crystals (whose spectra we took from memory), and no efficiency was set against a measured one."}, "notes": ["Strongest means of largest area. Widths aren't calculated, and a narrow line may stand taller.", "Only a few kinds of bond are examined in naming a mode's motion, so it may also stretch others.", "The values leave out spin–orbit coupling.", "The remaining notes are on the crystal's structure and ground state.", "The gap in r²SCAN is typically 20 to 30% too narrow, by our tests."], "values": {"lines_allowed_by_symmetry": 13, "strongest_line_cm-1": 810, "strongest_line_percent_of_area": 46, "strongest_line_efficiency_1e-9_per_cm_per_sr": 320, "total_efficiency_1e-9_per_cm_per_sr": 690, "lines": [{"frequency_cm-1": 70, "symmetry": "Bg", "area_percent_of_strongest": 14, "kinetic_energy_and_motion": "I 66%, O 22%; shifts IO₄ groups"}, {"frequency_cm-1": 92, "symmetry": "Eg", "area_percent_of_strongest": 13, "kinetic_energy_and_motion": "I 65%, O 25%; shifts IO₄ groups"}, {"frequency_cm-1": 119, "symmetry": "Eg", "area_percent_of_strongest": 4, "kinetic_energy_and_motion": "K 80%"}, {"frequency_cm-1": 146, "symmetry": "Ag", "area_percent_of_strongest": 4, "kinetic_energy_and_motion": "O 100%; turns IO₄ groups"}, {"frequency_cm-1": 147, "symmetry": "Bg", "area_percent_of_strongest": "<1", "kinetic_energy_and_motion": "K 87%"}, {"frequency_cm-1": 175, "symmetry": "Eg", "area_percent_of_strongest": 1, "kinetic_energy_and_motion": "O 89%; turns IO₄ groups"}, {"frequency_cm-1": 271, "symmetry": "Ag", "area_percent_of_strongest": 12, "kinetic_energy_and_motion": "O 100%; bends IO₄ groups"}, {"frequency_cm-1": 289, "symmetry": "Bg", "area_percent_of_strongest": 13, "kinetic_energy_and_motion": "O 99%; bends IO₄ groups"}, {"frequency_cm-1": 329, "symmetry": "Eg", "area_percent_of_strongest": 21, "kinetic_energy_and_motion": "O 88%; bends IO₄ groups"}, {"frequency_cm-1": 340, "symmetry": "Bg", "area_percent_of_strongest": 9, "kinetic_energy_and_motion": "O 90%; bends IO₄ groups"}, {"frequency_cm-1": 810, "symmetry": "Ag", "area_percent_of_strongest": 100, "kinetic_energy_and_motion": "O 100%; stretches I–O symmetrically"}, {"frequency_cm-1": 845, "symmetry": "Eg", "area_percent_of_strongest": 20, "kinetic_energy_and_motion": "O 84%, I 16%; stretches I–O antisymmetrically"}, {"frequency_cm-1": 859, "symmetry": "Bg", "area_percent_of_strongest": 4, "kinetic_energy_and_motion": "O 84%, I 16%; stretches I–O antisymmetrically"}], "optical_modes_by_where_symmetry_allows_them": {"Raman": "3Ag + 5Bg + 5Eg", "infrared": "4Au + 4Eu", "neither Raman nor infrared": "3Bu"}, "mean_electronic_permittivity": 2.64}, "structure": {"origin_choice": 2, "cell": {"a": 5.746, "c": 12.481}, "sites": [["K", "4a", 0, 0.25, 0.125], ["I", "4b", 0, 0.25, 0.625], ["O", "16f", 0.1334, 0.0314, 0.7046]], "relaxed_in": "r²SCAN", "starting_structure": "a calculated one from the Materials Project"}, "ground_state": {"method": "r²SCAN", "program": "dft", "energy_above_hull_meV_per_atom": 78, "magnetic_order": "none"}, "notes_on_the_results": {"notes": ["In the vibration at 810 cm⁻¹, with the largest move of an atom taken as 0.1 Å, the first-order changes of length include +0.10 Å for I–O (1.78 Å long) and −0.07 to −0.05 Å for K–O (2.78 to 2.84 Å long, and changing most at 2.78).", "A separate calculation of its harmonic spectrum, by frozen waves, found no imaginary mode at its own wavevectors."]}, "run_times": {"this_property": ["r²SCAN DFPT Γ-point phonons, permittivity and Born charges with their ground state (12 atoms, 4×4×4 k-mesh, further k-points of its own for the field's response): 17 s on 16 vCPUs (AMD EPYC).", "r²SCAN DFPT Raman tensors and χ⁽²⁾ with their ground state (12 atoms, 3×3×3 k-mesh, 4×4×4 k-mesh for the density and further k-points of its own for the field's response): 38 s on 16 vCPUs (Intel Xeon).", "Together these used 15 vCPU-minutes."]}}